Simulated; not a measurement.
{"material": "amorphous Hf₇₈Zr₁₇Al₅ oxynitride with 37% N", "family": "amorphous high-κ oxides", "design": {"base": "Hf", "second": "Al", "second_percent": 5, "third": "Zr", "third_percent": 17, "fourth": null, "fourth_percent": 0, "nitrogen": 37}, "nominal_atomic_percent": {"Al": 1.88, "Hf": 29.25, "N": 23.12, "O": 39.38, "Zr": 6.38}, "method": "One cell of this glass, which learned potentials quenched from the melt and DFT then relaxed. One cell's values scatter about the glass's. Springs kept the hot anions from pairing. So fast a quench leaves more disorder than a real glass has, and the composition may really crystallise or unmix. VASP then calculated the cells in r²SCAN+rVV10 at one k-point, without spin. A cell counts as relaxed if no force is over 0.15 eV/Å. A learned potential proposes how the ions follow a strain or a field, and directions in which it slides are pinned. That can leave one cell's modulus a fifth too high. The moduli are Voigt's averages, an upper bound. Neighbours are counted within 1.32 times the cation's usual distance to its three nearest anions, and their means are over the cations. The mean bond length averages each kind of bond's median. The formation energy is from the elements' crystals and molecules, whose runs had their own cutoff and k-meshes, with no correction. The electrons' responses are plain r²SCAN's. The spectrum is of independent electrons on a finer mesh, with the empty bands raised by HSE06's shift. Tauc's line is fitted where α is 30,000 to 200,000 per cm, and no gap is given where it ends well below the cells' lowest transitions. The index is at 633 nm, from ε∞ in a finite field, with that spectrum's dispersion.", "check_against_measurements": {"summary": "Against measurements on dense films and bulk glasses of oxides and oxynitrides, this method's mean error, and its root-mean-square error in a change, were: density 1% low and 5% (45 cases); Young's modulus 18% low and 21% (29 cases); index 1% high and 3% (34 cases); dielectric constant κ 3% low and 37% (76 cases); Tauc gap 13% low and 23% (31 cases, and 1 with no value). Over amorphous materials of all sorts, they were 1% high and 2% for 50 bond lengths, and 1% high and 13% for 53 coordination numbers. No formation energy or thermal conductivity was compared.", "properties": {"density": {"bar": "met", "least_change_taken_as_resolved": "12%"}, "Young's modulus": {"bar": "missed, with an error in a change of 21% (23% among films), against a bar of 11% and 64% for predicting no change", "least_change_taken_as_resolved": "26%"}, "refractive index": {"bar": "missed, with an error in a change of 4.1% among films, against a bar of 3.5% and 19% for predicting no change", "least_change_taken_as_resolved": "7%"}, "dielectric constant κ": {"bar": "missed, with an error in a change of 37% (45% among films), against a bar of 15% and 90% for predicting no change", "least_change_taken_as_resolved": "57%"}, "Tauc gap": {"bar": "missed, with an error in a change of 23%, against a bar of 9% and 39% for predicting no change", "least_change_taken_as_resolved": "26%"}, "mean bond length": {"bar": "missed, with an error in a change of 2.7% among films, against a bar of 2% and 22% for predicting no change", "least_change_taken_as_resolved": "4%"}, "mean coordination number": {"bar": "missed, with an error in a change of 13% (15% among films), against a bar of 10% and 69% for predicting no change", "least_change_taken_as_resolved": "17%"}}}, "atoms_in_the_cell": {"Al": 2, "Hf": 30, "N": 24, "O": 39, "Zr": 6}, "density_g_per_cm3": 9.084, "youngs_modulus_gpa": 181.916, "mean_coordination": 5.974, "mean_bond_length_angstrom": 2.122, "formation_energy_ev_per_atom": -2.909, "static_dielectric_constant": 23.47, "refractive_index": 2.388, "tauc_gap_ev": 3.694, "bulk_modulus_gpa": 159.62, "shear_modulus_gpa": 69.431, "electronic_dielectric_constant": 5.411, "hse06_gap_between_levels_at_gamma_ev": 3.75, "failures": [], "structure_from_the_learned_potential": {"cubic_cell_side_angstrom": 10.82, "positions_angstrom": {"Al": [[1.928, 6.041, 0.934], [10.233, 3.356, 3.884]], "Hf": [[5.917, 2.494, 10.346], [8.639, 6.769, 4.619], [5.324, 2.753, 7.132], [5.758, 7.599, 7.337], [5.271, 5.459, 4.658], [4.685, 0.383, 2.649], [7.693, 4.921, 7.191], [4.419, 6.21, 10.383], [8.932, 3.712, 9.991], [6.684, 10.116, 5.008], [3.653, 3.42, 1.815], [1.731, 5.517, 4.093], [6.586, 7.758, 2.391], [6.662, 4.81, 1.498], [10.72, 4.017, 6.739], [1.344, 0.247, 3.017], [9.73, 5.877, 1.761], [2.849, 0.309, 10.718], [0.069, 0.632, 8.903], [2.929, 5.831, 7.159], [0.371, 6.122, 9.201], [7.607, 7.142, 10.041], [3.402, 10.598, 5.796], [7.532, 2.32, 4.672], [2.784, 2.672, 4.925], [2.784, 8.836, 8.523], [2.827, 3.288, 9.317], [10.64, 8.972, 0.128], [8.853, 8.954, 7.848], [9.376, 9.585, 3.125]], "N": [[10.738, 10.42, 1.618], [3.38, 4.67, 5.136], [0.145, 9.876, 4.374], [0.322, 6.833, 0.477], [1.372, 9.832, 9.872], [7.782, 5.969, 2.822], [9.668, 4.773, 8.406], [7.624, 8.647, 3.973], [4.534, 9.814, 4.296], [3.892, 1.69, 6.264], [6.494, 3.797, 5.762], [5.004, 6.995, 3.315], [3.28, 1.858, 3.169], [10.211, 10.312, 7.288], [6.815, 6.242, 8.451], [6.913, 8.958, 9.348], [2.911, 10.216, 1.877], [1.461, 7.278, 8.019], [4.074, 7.2, 8.644], [6.113, 6.673, 0.597], [7.034, 9.256, 6.831], [2.001, 7.572, 4.103], [4.861, 4.2, 0.139], [2.324, 4.852, 2.234]], "O": [[4.572, 1.975, 8.944], [1.944, 1.454, 9.063], [4.403, 6.78, 6.091], [8.243, 0.346, 1.855], [0.925, 3.538, 4.941], [1.993, 9.482, 6.703], [6.898, 6.444, 5.795], [0.956, 5.932, 5.993], [6.931, 0.783, 9.804], [8.412, 5.473, 0.161], [4.159, 10.141, 9.659], [0.142, 1.962, 2.976], [5.899, 9.588, 1.623], [3.264, 7.224, 0.916], [1.66, 0.874, 5.109], [9.565, 7.818, 6.233], [4.969, 1.392, 0.91], [9.595, 7.555, 9.24], [1.533, 4.318, 7.984], [9.382, 10.119, 9.825], [8.592, 2.976, 3.091], [4.429, 9.543, 7.237], [9.951, 7.574, 3.214], [6.207, 1.088, 3.867], [8.512, 8.437, 1.002], [6.515, 1.071, 6.751], [0.012, 2.06, 7.399], [10.517, 5.058, 3.421], [9.466, 2.64, 5.429], [4.118, 4.334, 8.004], [8.533, 0.33, 4.727], [7.152, 3.409, 8.693], [5.407, 4.115, 2.926], [2.28, 5.245, 10.167], [9.834, 1.882, 10.19], [7.527, 3.057, 0.659], [10.088, 3.899, 0.942], [2.6, 2.415, 0.372], [9.172, 5.122, 5.783]], "Zr": [[9.571, 1.806, 1.485], [3.463, 8.27, 2.92], [0.747, 8.15, 5.766], [10.409, 0.685, 5.722], [7.384, 10.129, 0.291], [5.938, 10.542, 8.313]]}}, "structure_relaxed_by_dft": {"cubic_cell_side_angstrom": 10.813, "positions_angstrom": {"Al": [[1.929, 6.056, 0.93], [10.2, 3.356, 3.903]], "Hf": [[5.91, 2.494, 10.328], [8.63, 6.744, 4.616], [5.308, 2.754, 7.123], [5.745, 7.589, 7.318], [5.263, 5.456, 4.649], [4.704, 0.378, 2.629], [7.681, 4.918, 7.192], [4.415, 6.212, 10.368], [8.913, 3.7, 9.984], [6.708, 10.102, 4.99], [3.641, 3.434, 1.822], [1.707, 5.5, 4.104], [6.578, 7.773, 2.371], [6.655, 4.805, 1.505], [10.719, 4.015, 6.746], [1.348, 0.257, 3.005], [9.717, 5.884, 1.763], [2.893, 0.346, 10.702], [0.075, 0.643, 8.903], [2.935, 5.817, 7.146], [0.376, 6.114, 9.191], [7.617, 7.128, 10.038], [3.41, 10.556, 5.784], [7.51, 2.312, 4.703], [2.777, 2.648, 4.922], [2.78, 8.848, 8.513], [2.822, 3.293, 9.319], [10.667, 8.974, 0.121], [8.853, 8.94, 7.841], [9.374, 9.569, 3.123]], "N": [[10.726, 10.428, 1.623], [3.365, 4.649, 5.155], [0.152, 9.874, 4.368], [0.322, 6.836, 0.478], [1.39, 9.851, 9.86], [7.769, 5.953, 2.834], [9.635, 4.78, 8.405], [7.632, 8.626, 3.977], [4.549, 9.787, 4.27], [3.917, 1.65, 6.236], [6.473, 3.807, 5.762], [5.001, 6.978, 3.293], [3.27, 1.852, 3.15], [10.199, 10.307, 7.297], [6.813, 6.252, 8.436], [6.908, 8.949, 9.335], [2.917, 10.212, 1.869], [1.438, 7.291, 7.993], [4.046, 7.174, 8.609], [6.111, 6.662, 0.594], [7.032, 9.267, 6.831], [2.013, 7.564, 4.151], [4.847, 4.193, 0.141], [2.332, 4.89, 2.243]], "O": [[4.56, 1.967, 8.935], [1.953, 1.468, 9.052], [4.399, 6.76, 6.071], [8.231, 0.346, 1.85], [0.912, 3.534, 4.94], [1.978, 9.502, 6.724], [6.887, 6.439, 5.787], [0.942, 5.909, 6.008], [6.929, 0.784, 9.786], [8.386, 5.451, 0.179], [4.17, 10.136, 9.631], [0.129, 1.969, 2.993], [5.922, 9.598, 1.596], [3.257, 7.247, 0.902], [1.677, 0.852, 5.098], [9.55, 7.815, 6.232], [4.916, 1.381, 0.874], [9.599, 7.553, 9.247], [1.515, 4.334, 8.013], [9.39, 10.105, 9.82], [8.571, 2.973, 3.105], [4.437, 9.515, 7.227], [9.958, 7.561, 3.215], [6.21, 1.083, 3.848], [8.507, 8.399, 1.001], [6.562, 1.111, 6.735], [0.047, 2.051, 7.383], [10.486, 5.053, 3.431], [9.442, 2.634, 5.45], [4.11, 4.325, 8.001], [8.537, 0.312, 4.704], [7.133, 3.414, 8.695], [5.384, 4.103, 2.928], [2.286, 5.262, 10.161], [9.83, 1.883, 10.19], [7.511, 3.039, 0.664], [10.09, 3.906, 0.934], [2.576, 2.435, 0.378], [9.165, 5.112, 5.791]], "Zr": [[9.55, 1.823, 1.501], [3.446, 8.244, 2.917], [0.741, 8.141, 5.803], [10.403, 0.68, 5.72], [7.428, 10.127, 0.263], [5.943, 10.54, 8.294]]}}, "run_times": ["melt and quench on the learned potential PET-MAD-S 1.6 (with VASP's single points, to correct its pressure), 6 runs (96 to 101 atoms): 5,784 to 6,313 s each on 4 vCPUs (AMD EPYC).", "r²SCAN+rVV10 relaxation in VASP, 6 runs (96 to 101 atoms): 322 to 979 s each on 16 vCPUs (AMD EPYC, Intel Xeon).", "r²SCAN response to a field in VASP, 4 runs (96 to 101 atoms): 1,564 to 2,293 s each on 16 vCPUs (AMD EPYC).", "r²SCAN+rVV10 force constants in VASP, 4 runs (96 to 101 atoms): 599 to 1,099 s each on 16 vCPUs (AMD EPYC).", "r²SCAN+rVV10 elastic constants in VASP, 6 runs (96 to 101 atoms): 812 to 1,261 s each on 16 vCPUs (AMD EPYC, Intel Xeon).", "HSE06 levels in VASP, 4 runs (96 to 101 atoms): 197 to 337 s each on 16 vCPUs (AMD EPYC, Intel Xeon).", "r²SCAN optical spectrum in VASP, 4 runs (96 to 101 atoms): 424 to 893 s each on 16 vCPUs (AMD EPYC, Intel Xeon)."]}